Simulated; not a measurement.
{"subject": "A step of wet etching: the Si–O bond of SiH₂(OH)–OSiH₃, attacked in water by F⁻, with 3 further water molecules", "context": "The cluster is a free molecule that stands for one site of hydrogen silsesquioxane, with no lattice to hold it. The etchant is met in ammonium fluoride and buffered HF. Clusters and etchants are crossed systematically, so this needn't be a workable etch, and one step's rate isn't a film's etch rate.", "cluster_smiles": "O[SiH2:1][O:2][SiH3]", "etchant_smiles": "[F-:3]", "numbered_atoms": "1 is the centre, 2 leaves it, and 3 or an atom like it attacks. Protons on N, O, S and halogens are free to move, so the names are of the starting forms.", "total_charge": -1, "method": {"search": "A learned potential (OrbMol-v2), with a correction for the solvent that we fitted to DFT, searched at random for the complexes, intermediates and saddles, with protons passing directly or by way of the other molecules. It kept only paths on which the named etchant breaks the named bond, though a water may bind the centre too, and which leave the cluster's other bonds whole. So an attack by another of the molecules, on another bond or on a capping group may be faster. Most of that search ran on a quicker network that we taught to copy the potential, which then refined the lowest. All structures are closed shells, so no path by way of radicals, or of the solid's own electrons and holes, was searched.", "structures_and_vibrations": "B3LYP-D4 in PySCF, in a C-PCM continuum of water with SMD's radii (but at least 2 Å for metals), then converged the lowest candidates, followed each saddle downhill to both its ends by relaxations in short steps, and gave the vibrations, by differences of its forces. Its basis is def2-SVP on H to F, and def2-TZVP on heavier atoms without the main groups' f functions, with diffuse functions on N, chalcogens and halogens. Every structure, vibration and energy here is from DFT or beyond. ", "energies": "Final energies are single points by PySCF, in the def2-TZVPD basis with density fitting, in SMD's continuum of water at 25 °C, with SMD18's radii for Br and I and at least 2 Å for each metal. Elements past Kr have def2's scalar-relativistic core potentials, and there is no other relativity, no spin–orbit coupling and no counterpoise correction. The second continuum is C-PCM, with 1.2 times the van der Waals radii (1.32 Å for H, and at least 2.4 Å for metals) and no surface tensions. The values in a vacuum are on the same structures. There most ions with two or more negative charges don't bind their last electrons, which only the basis holds in. CCSD(T) is a composite estimate of its basis limit in a vacuum, with ωB97M-V's solvation energy added: Hartree–Fock in quadruple zeta, MP2's correlation extrapolated from triple and quadruple zeta (both by PySCF), and Psi4's DLPNO-CCSD(T) less its local MP2 in triple zeta, with its normal cut-offs, but for a tight one on pairs and looser ones on triples. The bases are jun-cc-pV(n+d)Z for H, B to F and Al to Cl, cc-pwCVnZ for the d block, and aug-cc-pwCVnZ less its highest diffuse shell for the heavier p block, with core potentials from Cu on. The d block's outer cores and the heavier p block's d shells are correlated, and other cores are frozen. On 14 small reactions of ours, the local approximation was 0.014 eV (0.6% of their mean size) from canonical CCSD(T) on average, and at most 0.04 eV (3%), and bound every complex a little too weakly.", "charges_and_bond_orders": "Charges, Wiberg's bond orders (both in intrinsic atomic orbitals) and frontier levels are ωB97M-V's in SMD. Atoms are numbered by their lines in that point's own structure, and angles are in degrees.", "free_energies": "A free energy adds to each method's energy the zero-point and thermal terms of a rigid rotor and harmonic oscillator, with Grimme's free-rotor entropy for soft modes, at 1 mol/L. Each state is the lowest arrangement that was found for it, with no symmetry number or entropy of conformers, so values are for one bond. Changes of conformer and of hydrogen bonds, the moves of protons away from an intermediate's centre or within the reactants' and products' complexes, and a metal's uptake of water are all taken to be fast.", "barriers_and_rates": "The barrier is the largest rise in free energy along the path, from the separate reactants, their complex, or any intermediate that is reached before that rise's top. B3LYP-D4, with estimated thermal terms, judges which minima off the path are so reached. But where such a minimum seemed deep enough to raise the barrier, and its way in lay within about 30 kJ/mol of that top, ωB97M-V at 25 °C settles it for all methods. Every method's barrier is along the path that is lowest by ωB97M-V, which needn't be its own lowest. Rates are Eyring's, with no tunnelling or recrossing. The continuum is that of pure water at 25 °C at every temperature, which is a rough stand-in for a hot or concentrated bath, and its own entropy is counted in the energy. Bringing molecules together costs a gas's entropy here, so a barrier from the separate reactants probably grows too fast with temperature, by roughly 15 kJ/mol in 100 K, and these rates give no reliable activation energy."}, "known_errors": "These calculations missed their check against measurements, in every method. On 31 measured rates of molecules in water, ωB97M-V's barriers are 13 kJ/mol (17%) off on average, which is over a hundredfold in rate. It orders 49 of 53 clearly different pairs of molecules' rates rightly, but its differences are about as far off as the measured ones are large. Against 19 etch rates of Si, Ge and their compounds, each taken as one site's barrier, it's 27 kJ/mol (30%) off, and orders only 16 of 21 clear pairs rightly, so it doesn't predict selectivities. Its 22 activation energies are 30 kJ/mol (51%) too low on average. No molecule tested an oxidation, fluoride's attack on Si, or any bond of Si or Ge but Si–O, and nothing tested HfO₂, ZrO₂, a low-k film or any III–V compound but AlN. For Si–O bonds, ωB97M-V's barriers are 13 kJ/mol (19%) too high on average for four methylsiloxanes with H₃O⁺ and OH⁻, but 30 (30%) too low against six etch rates of silica. In our own tests, three new searches in place of the one, with an earlier and less thorough way of following them up, moved 102 barriers by 4 kJ/mol (6%) on average, 13 of them by over 10, and by at most 26. Converging and vibrating the structures again in a triple-zeta basis on every atom moved 21 smaller cases' barriers by 1.2 kJ/mol (1.4%) on average, and by at most 4. The forces leave out the grid's response. Adding it, on a finer grid, moved 34 structures' free energies by 0.3 kJ/mol on average (0.4% of a typical barrier), and by at most 3.", "separate_reactants": {"about": "The zero of every level is the cluster alone at 1 mol/L, and the etchant together with its waters at 1 mol/L, each in the continuum.", "cluster": {"centre": "Si2", "centre's_charge": 1.41, "centre's_neighbours": [{"atoms": "Si2–O3", "group": "O(Si), which leaves", "length_ang": 1.636, "bond_order": 0.73, "charge": -1.02, "hydrogen_bonds_accepted": 0}, {"atoms": "Si2–O1", "group": "OH", "length_ang": 1.65, "bond_order": 0.77, "charge": -0.91, "hydrogen_bonds_accepted": 0, "angle_from_the_leaving_atom": 112}, {"atoms": "Si2–H6", "group": "H", "length_ang": 1.478, "bond_order": 0.87, "charge": -0.2, "angle_from_the_leaving_atom": 107}, {"atoms": "Si2–H7", "group": "H", "length_ang": 1.476, "bond_order": 0.88, "charge": -0.2, "angle_from_the_leaving_atom": 110}], "highest_filled_eV": -10.91, "lowest_empty_eV": 0.917, "imaginary_modes_counted_as_real_per_cm": ["26i"]}, "etchant_with_its_waters": {"molecules": "F⁻ + 3 H₂O", "highest_filled_eV": -11.043, "imaginary_modes_counted_as_real_per_cm": ["44i"]}}, "mechanism": "associative: the centre takes a new group, and the bond breaks afterwards", "lowest_path_found": [{"point": "the reactants' complex", "molecules": "Si₂H₆O₂ + F⁻ + 3 H₂O", "free_energy_at_25_C_kJ_per_mol": {"ωB97M-V": 24.7, "PBE0-D3(BJ)": 21.9, "r²SCAN-D4": 17.2, "LC-ωPBE-D3(BJ)": 28.8, "CCSD(T)": 28.3, "ωB97M-V in C-PCM": 21.6}, "energy_without_thermal_terms_by_ωB97M-V_kJ_per_mol": -45.6, "centre": "Si2", "centre's_charge": 1.37, "centre's_neighbours": [{"atoms": "Si2–O3", "group": "O(Si), which leaves", "length_ang": 1.657, "bond_order": 0.69, "charge": -1.02, "hydrogen_bonds_accepted": 1}, {"atoms": "Si2–O1", "group": "OH", "length_ang": 1.628, "bond_order": 0.83, "charge": -0.95, "hydrogen_bonds_accepted": 0, "angle_from_the_leaving_atom": 112}, {"atoms": "Si2–H10", "group": "H", "length_ang": 1.478, "bond_order": 0.87, "charge": -0.21, "angle_from_the_leaving_atom": 105}, {"atoms": "Si2–H11", "group": "H", "length_ang": 1.48, "bond_order": 0.88, "charge": -0.2, "angle_from_the_leaving_atom": 109}], "imaginary_modes_counted_as_real_per_cm": ["3i"]}, {"point": "saddle 1", "what": "Between the two ends of its descents, Si2–F5 forms.", "unstable_mode_per_cm": "73i", "that_mode_mostly_changes": ["Si2–F5"], "free_energy_at_25_C_kJ_per_mol": {"ωB97M-V": 44.4, "PBE0-D3(BJ)": 46.3, "r²SCAN-D4": 38.3, "LC-ωPBE-D3(BJ)": 52.1, "CCSD(T)": 50.7, "ωB97M-V in C-PCM": 38.7}, "energy_without_thermal_terms_by_ωB97M-V_kJ_per_mol": -29.5, "centre": "Si2", "centre's_charge": 1.39, "centre's_neighbours": [{"atoms": "Si2–O3", "group": "O(Si), which leaves", "length_ang": 1.679, "bond_order": 0.65, "charge": -1.04, "hydrogen_bonds_accepted": 0}, {"atoms": "Si2–O1", "group": "OH", "length_ang": 1.653, "bond_order": 0.75, "charge": -0.93, "hydrogen_bonds_accepted": 0, "angle_from_the_leaving_atom": 101}, {"atoms": "Si2–F5", "group": "F", "length_ang": 2.436, "bond_order": 0.15, "charge": -0.7, "hydrogen_bonds_accepted": 2, "angle_from_the_leaving_atom": 175}, {"atoms": "Si2–H10", "group": "H", "length_ang": 1.475, "bond_order": 0.85, "charge": -0.22, "angle_from_the_leaving_atom": 103}, {"atoms": "Si2–H11", "group": "H", "length_ang": 1.474, "bond_order": 0.86, "charge": -0.22, "angle_from_the_leaving_atom": 102}]}, {"point": "intermediate 1", "what": "an adduct", "molecules": "Si₂H₆O₂F⁻ + 3 H₂O", "free_energy_at_25_C_kJ_per_mol": {"ωB97M-V": 21.6, "PBE0-D3(BJ)": 23.9, "r²SCAN-D4": 19.9, "LC-ωPBE-D3(BJ)": 28.2, "CCSD(T)": 24.5, "ωB97M-V in C-PCM": 15.7}, "energy_without_thermal_terms_by_ωB97M-V_kJ_per_mol": -52.7, "centre": "Si2", "centre's_charge": 1.4, "centre's_neighbours": [{"atoms": "Si2–O3", "group": "O(Si), which leaves", "length_ang": 1.794, "bond_order": 0.51, "charge": -1.02, "hydrogen_bonds_accepted": 1}, {"atoms": "Si2–O1", "group": "OH", "length_ang": 1.703, "bond_order": 0.66, "charge": -0.88, "hydrogen_bonds_accepted": 1, "angle_from_the_leaving_atom": 90}, {"atoms": "Si2–F5", "group": "F", "length_ang": 1.771, "bond_order": 0.44, "charge": -0.69, "hydrogen_bonds_accepted": 0, "angle_from_the_leaving_atom": 179}, {"atoms": "Si2–H10", "group": "H", "length_ang": 1.489, "bond_order": 0.83, "charge": -0.25, "angle_from_the_leaving_atom": 92}, {"atoms": "Si2–H11", "group": "H", "length_ang": 1.486, "bond_order": 0.84, "charge": -0.25, "angle_from_the_leaving_atom": 90}]}, {"point": "held point 1", "what": "No lower saddle was found for this part, in which Si2–O3 breaks. In its place this is the structure relaxed with Si2–O3 held apart, from which DFT falls to the bonded side when it's let go.", "force_left_on_that_bond_eV_per_ang": 0.04, "free_energy_at_25_C_kJ_per_mol": {"ωB97M-V": 63.0, "PBE0-D3(BJ)": 57.1, "r²SCAN-D4": 49.6, "LC-ωPBE-D3(BJ)": 70.2, "CCSD(T)": 65.3, "ωB97M-V in C-PCM": 56.8}, "energy_without_thermal_terms_by_ωB97M-V_kJ_per_mol": -6.5, "centre": "Si2", "centre's_charge": 1.47, "centre's_neighbours": [{"atoms": "Si2–O3", "group": "O(Si), which leaves", "length_ang": 3.369, "bond_order": 0.03, "charge": -1.07, "hydrogen_bonds_accepted": 2}, {"atoms": "Si2–O1", "group": "OH", "length_ang": 1.623, "bond_order": 0.81, "charge": -0.95, "hydrogen_bonds_accepted": 0, "angle_from_the_leaving_atom": 82}, {"atoms": "Si2–F5", "group": "F", "length_ang": 1.629, "bond_order": 0.6, "charge": -0.6, "hydrogen_bonds_accepted": 0, "angle_from_the_leaving_atom": 173}, {"atoms": "Si2–H10", "group": "H", "length_ang": 1.476, "bond_order": 0.86, "charge": -0.22, "angle_from_the_leaving_atom": 71}, {"atoms": "Si2–H11", "group": "H", "length_ang": 1.476, "bond_order": 0.85, "charge": -0.22, "angle_from_the_leaving_atom": 71}]}, {"point": "the products' complex", "molecules": "SiH₂OF⁻ + SiH₄O + 3 H₂O", "free_energy_at_25_C_kJ_per_mol": {"ωB97M-V": 37.6, "PBE0-D3(BJ)": 34.8, "r²SCAN-D4": 27.0, "LC-ωPBE-D3(BJ)": 46.0, "CCSD(T)": 37.5, "ωB97M-V in C-PCM": 32.9}, "energy_without_thermal_terms_by_ωB97M-V_kJ_per_mol": -29.7, "centre": "Si2", "centre's_charge": 1.42, "centre's_neighbours": [{"atoms": "Si2–O3", "group": "OH(Si), which leaves", "length_ang": 3.714, "bond_order": 0, "charge": -0.93, "hydrogen_bonds_accepted": 1}, {"atoms": "Si2–O1", "group": "O", "length_ang": 1.589, "bond_order": 0.96, "charge": -1.03, "hydrogen_bonds_accepted": 3}, {"atoms": "Si2–F5", "group": "F", "length_ang": 1.646, "bond_order": 0.57, "charge": -0.62, "hydrogen_bonds_accepted": 0}, {"atoms": "Si2–H10", "group": "H", "length_ang": 1.486, "bond_order": 0.85, "charge": -0.23}, {"atoms": "Si2–H11", "group": "H", "length_ang": 1.486, "bond_order": 0.86, "charge": -0.23}], "imaginary_modes_counted_as_real_per_cm": ["33i"]}], "barrier": {"at_25_C_kJ_per_mol": {"ωB97M-V": 63.0, "PBE0-D3(BJ)": 57.1, "r²SCAN-D4": 49.6, "LC-ωPBE-D3(BJ)": 70.2, "CCSD(T)": 65.3, "ωB97M-V in C-PCM": 56.8}, "range_over_the_methods_kJ_per_mol": 20.6, "that_range_as_percent_of_ωB97M-V's_barrier": 33, "by_ωB97M-V_it_runs": "from the separate reactants to held point 1", "its_parts_by_ωB97M-V_kJ_per_mol": {"energy_in_a_vacuum": -91.3, "the_continuum": 84.8, "zero_point_energy": 9.7, "thermal_enthalpy": -6.0, "minus_T_times_entropy": 65.7}, "the_same_rise_by_the_structures'_B3LYP-D4_kJ_per_mol": 68.6}, "rates": [{"celsius": 25, "barrier_by_ωB97M-V_kJ_per_mol": 63.0, "log10_of_the_rate_per_second_with_1_mol_per_L_of_etchant": {"ωB97M-V": 1.8, "PBE0-D3(BJ)": 2.8, "r²SCAN-D4": 4.1, "LC-ωPBE-D3(BJ)": 0.5, "CCSD(T)": 1.4, "ωB97M-V in C-PCM": 2.8}, "log10_of_the_dilute_rate_constant_from_the_separate_reactants_by_ωB97M-V_L_per_mol_s": 1.8}, {"celsius": 80, "barrier_by_ωB97M-V_kJ_per_mol": 74.5, "log10_of_the_rate_per_second_with_1_mol_per_L_of_etchant": {"ωB97M-V": 1.8, "PBE0-D3(BJ)": 2.7, "r²SCAN-D4": 3.8, "LC-ωPBE-D3(BJ)": 0.8, "CCSD(T)": 1.5, "ωB97M-V in C-PCM": 2.8}}], "net_reaction": {"about": "That bond's reaction with the neutral reagent, between separate molecules in the continuum with no explicit water, each at 1 mol/L but for water, which is pure. Against eight measured equilibria, ωB97M-V's net reactions are 28 kJ/mol (109%) too favourable for the four in which HF replaces a borate's OH, and 6 (47%) off on average for the rest. Against the NBS tables (Wagman et al., J. Phys. Chem. Ref. Data 11, Suppl. 2, 1982), ωB97M-V in SMD hydrates a lone HF 14 kJ/mol (43%) too weakly, and a water 4 kJ/mol (16%) too strongly, which by itself makes the side with HF too high.", "smiles": "F + O[SiH2]O[SiH3] >> O[SiH2]F + O[SiH3]", "free_energy_at_25_C_kJ_per_mol": {"ωB97M-V": -28.9, "PBE0-D3(BJ)": -26.6, "r²SCAN-D4": -30.8, "LC-ωPBE-D3(BJ)": -26.2, "CCSD(T)": -26.7, "ωB97M-V in C-PCM": -25.6}, "energy_without_thermal_terms_by_ωB97M-V_kJ_per_mol": -25.7}, "starts_in_the_search": 9834, "doubts": ["Some of these results are doubtful; see the notes after them."], "series": ["Si–OSiH₃, with OH or H on the centre, in which what changes is the number of H groups on the centre", "SiH₂(OH)–OSiH₃ with each etchant"], "structures_ang": {"the separate cluster": ["O -1.043 -1.173 1.556", "Si -1.150 -0.812 -0.051", "O 0.194 -0.055 -0.597", "Si 1.267 1.188 -0.461", "H -0.417 -1.856 1.844", "H -1.301 -2.042 -0.856", "H -2.314 0.089 -0.155", "H 2.068 1.238 -1.705", "H 2.157 0.955 0.702", "H 0.539 2.468 -0.278"], "the reactants' complex": ["O -0.831 -0.446 2.083", "Si 0.286 -1.456 1.465", "O 0.141 -1.608 -0.179", "Si -0.894 -2.233 -1.311", "F -0.756 1.970 1.455", "O -1.060 1.817 -1.118", "O 1.866 2.194 1.022", "O 1.458 0.728 -1.424", "H -0.806 0.546 1.842", "H 1.665 -0.975 1.689", "H 0.058 -2.781 2.082", "H -1.133 -3.669 -1.027", "H -0.255 -2.074 -2.635", "H -2.184 -1.504 -1.279", "H -1.205 2.709 -1.468", "H -0.996 1.929 -0.127", "H 1.907 1.690 0.183", "H 0.904 2.158 1.249", "H 0.571 1.163 -1.428", "H 1.263 -0.159 -1.073"], "saddle 1": ["O 0.017 -0.719 0.848", "Si -1.413 -0.379 0.091", "O -2.415 -0.132 1.414", "Si -2.498 -0.478 3.012", "F -0.112 -0.669 -1.948", "O 2.103 -1.412 -0.866", "O 0.887 1.645 -2.426", "O 3.288 1.142 -1.207", "H 0.802 -0.966 0.306", "H -2.046 -1.519 -0.599", "H -1.491 0.925 -0.591", "H -1.460 0.260 3.777", "H -3.836 -0.071 3.505", "H -2.317 -1.933 3.258", "H 0.444 0.760 -2.249", "H 1.311 -1.211 -1.437", "H 0.334 2.299 -1.974", "H 2.432 1.424 -1.622", "H 2.640 -0.591 -0.924", "H 3.330 1.626 -0.369"], "intermediate 1": ["O -0.352 1.501 1.243", "Si 1.164 0.734 1.364", "O 1.009 0.139 -0.321", "Si 0.973 0.920 -1.756", "F 1.307 1.289 3.040", "O -2.187 -2.299 -0.225", "O 0.604 -2.529 -0.481", "O -2.514 0.477 -0.040", "H -0.607 1.960 2.057", "H 2.373 1.535 1.024", "H 1.239 -0.668 1.850", "H 1.856 2.119 -1.738", "H -0.399 1.373 -2.113", "H 1.442 -0.001 -2.823", "H -2.300 -1.323 -0.161", "H -1.216 -2.426 -0.305", "H 1.003 -2.935 0.302", "H 0.799 -1.559 -0.392", "H -1.715 0.851 0.411", "H -2.479 0.842 -0.937"], "held point 1": ["O 1.919 1.045 -1.029", "Si 1.786 1.506 0.522", "O -0.383 -1.069 0.640", "Si 0.102 -1.665 2.048", "F 2.793 2.780 0.656", "O 0.517 -1.022 -1.773", "O -2.137 0.725 0.023", "O -1.776 0.365 -2.662", "H 1.398 0.243 -1.370", "H 0.453 2.028 0.882", "H 2.293 0.506 1.482", "H 0.171 -0.634 3.134", "H 1.465 -2.283 1.986", "H -0.803 -2.739 2.578", "H -1.448 0.044 0.335", "H -0.254 -0.625 -2.236", "H -1.784 1.584 0.297", "H -2.511 -0.178 -2.983", "H 0.178 -1.147 -0.824", "H -1.980 0.536 -1.705"], "the products' complex": ["O 0.484 0.976 -0.342", "Si 1.873 1.746 -0.364", "O 0.190 -1.564 -0.337", "Si 0.997 -2.402 0.829", "F 2.413 2.022 1.166", "O -1.215 0.824 1.805", "O -2.578 -0.924 -0.212", "O -1.837 1.434 -1.574", "H 0.337 -0.549 -0.359", "H 2.979 0.972 -0.986", "H 1.793 3.107 -0.956", "H 2.381 -1.883 0.992", "H 0.311 -2.317 2.146", "H 1.047 -3.825 0.412", "H -1.849 0.217 1.379", "H -0.543 0.957 1.092", "H -2.465 -0.110 -0.753", "H -1.683 -1.324 -0.242", "H -1.707 1.313 -2.526", "H -0.929 1.328 -1.171"]}, "notes_on_the_results": {"doubts": ["The highest point of the climb is held point 1, and no saddle, so the barrier is only a rough one."]}, "run_times": ["search by a learned potential (OrbMol-v2) plus a model of solvation, 4 runs (10 to 20 atoms): 97 to 990 s each on 16 vCPUs (AMD EPYC, Intel Xeon).", "convergence of saddles, with the descents to their ends, by B3LYP-D4 in C-PCM water, in PySCF, 2 runs (20 atoms): 342 to 346 s each on 8 vCPUs (AMD EPYC, Intel Xeon).", "relaxation of the lowest candidates by B3LYP-D4 in C-PCM water, in PySCF, 3 runs (20 atoms): 212 to 282 s each on 8 vCPUs (AMD EPYC, Intel Xeon).", "vibrations by B3LYP-D4 in C-PCM water, in PySCF, 5 runs (20 atoms): 231 to 327 s each on 16 vCPUs (AMD EPYC).", "def2-TZVPD single points in PySCF, in four functionals in SMD water, and in ωB97M-V also in C-PCM and a vacuum, 11 runs (2 to 20 atoms): 11 to 394 s each on 4 vCPUs (AMD EPYC, Intel Xeon).", "relaxed scan of a bond by B3LYP-D4 in C-PCM water, in PySCF (20 atoms): 444 s on 8 vCPUs (AMD EPYC).", "search by a learned potential (OrbMol-v2) plus a model of solvation, 4 runs (2 to 10 atoms): 11 to 256 s each on 4 vCPUs (AMD EPYC).", "relaxation of the lowest candidates by B3LYP-D4 in C-PCM water, in PySCF, 5 runs (2 to 10 atoms): 12 to 348 s each on 4 vCPUs (AMD EPYC, Intel Xeon).", "vibrations by B3LYP-D4 in C-PCM water, in PySCF, 5 runs (2 to 10 atoms): 7 to 143 s each on 4 vCPUs (AMD EPYC, Intel Xeon)."]}